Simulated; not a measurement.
{"formula": "BaGa2O4", "space_group": "Cmc2_1", "property": "surface energy and band edges", "of": {"face": "(1 3 0)", "termination": "O (out of GaO), with Ga (out of GaO) at 0.88 Å and Ba at 1.01 Å beneath it as cut"}, "method": {"name": "r²SCAN on a slab, with HSE06 for the band edges that are marked so", "program": "dft", "known_error": "In our tests on ten faces, ionisation energies were on average 0.4 eV off in HSE06 and 0.8 in r²SCAN, and up to 1.1 and 1.7 too low (MgO), and seven faces' affinities 0.3 and 0.4 eV off on average, and up to 0.9 and 1.2; the surface energy is untested."}, "notes": ["The band edges are the crystal's own, and leave out the face's states in the gap.", "The cut isn't flat, but goes round some atoms.", "The cut breaks 11.8 Ba–O (2.86 to 3.24 Å) and 7.1 Ga–O (1.85 Å) bonds per nm², for the two new faces together.", "The slab is bare and stoichiometric. A learned potential (PET-OMat) chose its cut and starting positions, from which r²SCAN relaxed it, with its middle held. A reconstruction may have been missed.", "The remaining notes are on the crystal's structure and ground state.", "The gap in r²SCAN is typically 20 to 30% too narrow, by our tests."], "caution": "Some of these results are doubtful; see the notes after them.", "values": {"surface_energy_J_per_m2": 1.25, "ionisation_energy_eV": 6.3, "electron_affinity_eV": 2.45, "ionisation_energy_hse06_eV": 7.02, "electron_affinity_hse06_eV": 2.09, "gap_at_face_eV": 3.4, "filled_surface_states_above_valence_top_eV": 0.31, "empty_surface_states_below_conduction_bottom_eV": 0.14, "tensile_surface_stress_averaged_over_directions_N_per_m": 0.1, "outer_atoms_move_out_from_slab_middle_A": {"O": -0.91}}, "structure": {"cell": {"a": 8.51, "b": 18.835, "c": 5.337}, "sites": [["Ba", "4a", 0, 0.1195, 0], ["Ba", "4a", 0, 0.37, 0.4643], ["Ga", "8b", 0.2042, 0.2102, 0.4728], ["Ga", "8b", 0.216, 0.0442, 0.4935], ["O", "4a", 0, 0.0525, 0.4845], ["O", "4a", 0, 0.2205, 0.3655], ["O", "8b", 0.2101, 0.3732, 0.8515], ["O", "8b", 0.2116, 0.2107, 0.818], ["O", "8b", 0.2243, 0.4635, 0.324]], "relaxed_in": "r²SCAN", "starting_structure": "a guess, made by putting other elements into another crystal's structure, and relaxing or resizing it with learned potentials", "slab": {"atoms": 112, "thickness_A": 20.2, "surface_cell": {"a": 5.34, "b": 15.86, "gamma": 90.0}}}, "ground_state": {"method": "r²SCAN", "program": "dft", "energy_above_hull_meV_per_atom": 0, "magnetic_order": "none"}, "notes_on_the_results": {"notes": ["Relaxing forms new Ga–O bonds of 1.98 Å in place of severed ones.", "It moves O atoms by up to 1.3 Å, so the values are of a face that has rearranged, and may no longer end as it was cut.", "The gap at the face isn't converged with thickness: a thinner slab's is at most 2.40 eV."]}, "run_times": {"this_property": ["The learned potential PET-OMat, first guess at the structure, which DFT may not use (28 atoms): 7 s on 4 vCPUs (AMD EPYC).", "The learned potential PET-OMat, screening and relaxations of candidate slabs, 4 runs (at most 128 atoms): from 96 s (1 face) to 9.6 min (13 faces) on 16 vCPUs (Intel Xeon), summing to 17 min.", "r²SCAN relaxation in a fixed cell, 8 runs (6 k-points, cell with vacuum): from 24 s (56 atoms, 6 steps) to 3.1 min (112 atoms, 12 steps) on 16 vCPUs (Intel Xeon), summing to 9.0 min.", "r²SCAN single point, 15 runs (cell with vacuum): from 14 s (56 atoms, 6 k-points) to 3.3 min (140 atoms, 9 k-points) on 16 vCPUs (Intel Xeon), summing to 16 min.", "r²SCAN single point, 4 runs (28 atoms): from 32 s (36 k-points) to 41 s (40 k-points) on 4 vCPUs (Intel Xeon), summing to 2.5 min.", "r²SCAN single point with band energies, 4 runs (cell with vacuum): from 92 s (84 atoms, 8 k-points, bands at 18 k-points) to 4.0 min (112 atoms, 8 k-points, bands at 18 k-points) on 16 vCPUs (Intel Xeon), summing to 13 min.", "r²SCAN single point with band energies, 2 runs (28 atoms, bands at 1 k-point): 18 s (12 k-points) and 26 s (24 k-points) on 4 vCPUs (Intel Xeon).", "HSE06 single point with band energies (28 atoms, 12 k-points, bands at 3 k-points): 43 s on 16 vCPUs (Intel Xeon).", "HSE06 single point, 3 runs (cell with vacuum): from 1.9 min to 3.6 min (both of those: 56 atoms, 6 k-points) on 16 vCPUs (Intel Xeon), summing to 7.8 min.", "Together these used 17 vCPU-hours.", "These runs were for 6 cuts of its faces together."]}}